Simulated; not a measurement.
{"formula": "MgSb4Se7", "space_group": "C2/m", "property": "refractive index and optical absorption", "method": {"name": "r²SCAN+rVV10 by independent particles, moved to HSE06's gap, without excitons, local fields, phonons or spin–orbit coupling", "program": "dft", "known_error": "In our tests on 54 crystals with direct gaps over 1.2 eV, it missed the refractive index measured below the gap by 3% on average, while Abbe numbers were about a quarter too high, and absorption near the edge was often only half the measured."}, "notes": ["If p, d or f levels of Sb form a band edge, spin–orbit coupling mixes them, which can shrink the spread between polarisations.", "Coordinates of k are in the reciprocal axes of the conventional cell.", "The remaining notes are on the crystal's structure and ground state.", "Without spin–orbit coupling, a narrow gap in r²SCAN+rVV10 of a compound of Sb, Te, Hg or Tl can be too wide as well as too narrow.", "With spin–orbit coupling a gap in r²SCAN+rVV10 is usually too narrow, so it needn't be nearer the real one than the gap without."], "caution": "Some of these results are doubtful; see the notes after them.", "structure": {"cell": {"a": 13.326, "b": 4.019, "c": 12.478, "beta": 105.13}, "sites": [["Mg", "2a", 0, 0, 0], ["Sb", "4i", 0.1251, 0, 0.4384], ["Sb", "4i", 0.3304, 0, 0.155], ["Se", "2d", 0, 0.5, 0.5], ["Se", "4i", 0.0262, 0, 0.7974], ["Se", "4i", 0.2599, 0, 0.6401], ["Se", "4i", 0.3503, 0, 0.9516]], "relaxed_in": "r²SCAN+rVV10", "starting_structure": "a calculated one, made by putting other elements into a structure from the Materials Project or the Crystallography Open Database and relaxing it with the learned potential PET-OMat"}, "values": {"refractive_index_at_long_wavelengths": 4.09, "electronic_permittivity": 16.8, "refractive_index_at_589_nm": 4.39, "refractive_index_at_589_nm_by_polarisation": {"along b": 4.3, "at 14° from c": 4.06, "at 29° from a": 4.81}, "birefringence_at_long_wavelengths": 1.032, "birefringence_at_589_nm": 0.754, "abbe_number": null, "onset_of_direct_absorption_at_1_per_μm_eV": 0.97, "onset_above_band_gap_eV": 0.24, "onset_of_direct_absorption_at_10_per_μm_eV": 1.31, "direct_absorption_at_589_nm_per_μm": 39, "efficiency_of_an_ideal_solar_cell_0.5_μm_thick_by_direct_absorption_percent": 21.1}, "ground_state": {"method": "r²SCAN+rVV10", "program": "dft", "energy_above_hull_meV_per_atom": 13, "magnetic_order": "none"}, "notes_on_the_results": {"notes": ["Every transition is moved up by 0.19 eV, which makes the least direct gap 0.73 eV, as in HSE06. That is also its band gap.", "The transition across r²SCAN+rVV10's least direct gap, at the zone-boundary point k = (1, 0, 0), is allowed: its Kane energy 2|p|²/m is 1.09 eV, as a mean over polarisations.", "Some polarisation reaches 1 per μm at 0.80 eV, and at 1.09 eV all of them do, a spread of 0.29 eV. The first polarisation lies at 36° from a and the last at 34° from c, 73° apart.", "Up to 8 eV, the mean ε₂, smoothed, has a peak of 19 at 3.1 eV.", "Light of 589 nm lies above the direct gap, so the index there is the real part of a complex one, which we haven't tested and which can change fast with the wavelength. The mean index doesn't rise from 656 nm to 486, where it is 4.33 and 3.88, so it has no Abbe number.", "Sunlight (AM1.5G) offers 59.1 mA/cm² above the band gap of 0.73 eV, of which a film 500 nm thick on a mirror, with no reflection at its front, absorbs 51.4. With only the radiative loss of a perfect absorber with that gap, a film's efficiency would be 21.1%.", "Spin–orbit coupling, which is left out, narrows the least direct gap by 0.15 eV, and may move the onsets by as much.", "The onsets share the error of HSE06's gap. In our tests on 27 semiconductors to which it gave under 1 eV, HSE06 missed the measured gap by 0.2 eV on average."]}, "run_times": {"this_property": ["HSE06 single point with band energies (12 atoms, 60 k-points, bands at 6 k-points): 1.7 min on 16 vCPUs (AMD EPYC).", "r²SCAN+rVV10 single point with independent-particle optics, 2 runs (12 atoms, 120 k-points): 27 s (1 k-point for the optics, 19 empty bands) and 6.7 min (59 empty bands) on 16 vCPUs (AMD EPYC).", "Together these used 2.4 vCPU-hours."]}}